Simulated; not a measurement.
{"formula": "LiCa3OsO6", "space_group": "R-3c", "property": "relaxed structure and ground state", "method": {"name": "rVV10", "program": "VASP 6.6.1", "in_general": "The crystal is relaxed with density functional theory in VASP, a plane-wave PAW code, using rVV10, a nonlocal van der Waals functional, with spin. DFT starts from a learned potential's guess (PET-MAD or PET-OMat) where that lies near the starting structure, and from the starting structure too where the guess goes far. A few collinear magnetic orders are tried wherever a moment survives, and the relaxation keeps the starting symmetry unless such an order lowers it. All this is at 0 K, for perfectly ordered crystals, without zero-point energy, spin–orbit coupling or a Hubbard U. VASP gives the energies, forces and stresses, and our own optimiser moves the atoms and the cell, with the stress corrected for the finite cutoff."}, "structure": {"cell": {"a": 9.339, "c": 10.827}, "sites": [["Li", "6a", 0, 0, 0.25], ["Ca", "18e", 0.3528, 0, 0.25], ["Os", "6b", 0, 0, 0], ["O", "36f", 0.0292, 0.1858, 0.3928]], "relaxed_in": "rVV10", "starting_structure": "a measured one from the Crystallography Open Database", "before_relaxation": {"space_group": "R-3c", "cell": {"a": 9.274, "c": 10.78}, "sites": [["Li", "6a", 0, 0, 0.25], ["Ca", "18e", 0.3543, 0, 0.25], ["Os", "6b", 0, 0, 0], ["O", "36f", 0.0277, 0.1835, 0.3943]]}}, "values": {"volume_Å3_per_atom": 12.39, "density_g_per_cm3": 5.04, "formation_energy_eV_per_atom": -2.502, "band_gap_eV": 0.87, "least_direct_gap_eV": 0.87, "magnetic_order": "antiferromagnetic", "net_spin_moment_μB_per_formula_unit": 0.0, "largest_atomic_spin_moment_μB": 1.26}, "measured": ["Measured at 290 K: a = 9.274 Å and c = 10.780 Å (Shi et al., Journal of the American Chemical Society, 2010; COD 4102563). The relaxed volume is 1.9% larger. In the measured cell, the relaxed fractional coordinates put every atom within 0.03 Å of its measured place."], "notes_on_the_results": {"notes": ["Relaxed LiCa₃OsO₆: space group R-3c, 22 atoms in the primitive cell, 12.39 Å³ per atom, 5.04 g/cm³", "Neighbours: Li has 6 O at 2.24 Å [distorted LiO₆ trigonal prism]. Ca has 8 O at 2.31 to 2.79 Å. Os has 6 O at 1.99 Å [OsO₆ octahedron]. O has 1 Os at 1.99 Å, 1 Li at 2.24 Å and 4 Ca at 2.31 to 2.79 Å. The shortest Li–Os distance is 2.71 Å, Ca–Os 3.16 Å, Li–Ca 3.30 Å and Ca–Ca 3.52 Å.", "Formation energy: −2.502 eV per atom, from bcc Li (space group Im-3m), fcc Ca (space group Fm-3m), hcp Os (space group P6_3/mmc) and O₂ molecules.", "Magnetism: antiferromagnetic, with no net moment. Spins are opposed in all of the Os–Os pairs at 5.41 Å and in all at 5.69 Å. The spins form alternating (101) layers, 3.2 Å apart. The moments within atomic spheres, whose radii are about 0.4 of each atom's shortest bond and so grow with it, are Os ±1.26, O ±0.11 μB.", "This is the lowest state found from seven collinear starts. On the structure relaxed from parallel spins, rougher runs with fewer k-points give the states these energies in meV per Os, by the share of Os–Os pairs that are opposed: this order (all at 5.42 Å, all at 5.69 Å and none at 6.50 Å), −75; all at 5.42 Å, 1/3 at 5.69 Å and 2/3 at 6.50 Å, −53; half at 5.42 Å, half at 5.69 Å and all at 6.50 Å, −48; half at 5.42 Å, half at 5.69 Å and 1/3 at 6.50 Å, −43; parallel, 0. With each relaxed and with the full k-points, this state lies 76 meV per Os below parallel spins. The list leaves out further states, from −32 up.", "Band gap (rVV10): 0.87 eV, direct, at the zone-boundary point k = (0.5, 0, 0.5). Here k is in the reciprocal axes of the conventional cell."]}, "run_times": {"this_calculation": ["The learned potential PET-MAD, first guess at the structure, which DFT may not use (22 atoms): 15 s on 4 vCPUs (Intel Xeon).", "VASP, rVV10 single point, 12 runs: from 48 s (22 atoms, 32 k-points, light settings) to 8.8 min (44 atoms, 16 k-points, spin-polarised, light settings) on 32 vCPUs, summing to 46 min.", "The learned potential PET-OMat, finite-difference Hessian to precondition DFT's relaxation, 2 runs (22 atoms): 11 to 15 s each on 4 vCPUs (AMD EPYC).", "VASP, rVV10 relaxation, 2 runs (22 atoms, 54 k-points, spin-polarised): 5.0 min (3 steps) and 8.8 min (4 steps) on 32 vCPUs (AMD EPYC).", "VASP, rVV10 single point with band energies (22 atoms, 108 k-points, bands at 175 k-points, spin-polarised): 14 min on 32 vCPUs (AMD EPYC).", "Together these used 39 vCPU-hours."]}}